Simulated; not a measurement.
{"material": "amorphous Si₈₇Mg₁₃ oxynitride with 80% N", "family": "silicate glasses and oxynitrides", "design": {"base": "Si", "second": "Mg", "second_percent": 13, "third": null, "third_percent": 0, "fourth": null, "fourth_percent": 0, "nitrogen": 80}, "nominal_atomic_percent": {"Mg": 5.57, "N": 45.75, "O": 11.44, "Si": 37.25}, "method": "One cell of this glass, which learned potentials quenched from the melt and DFT then relaxed. One cell's values scatter about the glass's. Springs kept the hot anions from pairing. So fast a quench leaves more disorder than a real glass has, and the composition may really crystallise or unmix. VASP then calculated the cells in r²SCAN+rVV10 at one k-point, without spin. A cell counts as relaxed if no force is over 0.15 eV/Å. A learned potential proposes how the ions follow a strain or a field, and directions in which it slides are pinned. That can leave one cell's modulus a fifth too high. The moduli are Voigt's averages, an upper bound. Neighbours are counted within 1.32 times the cation's usual distance to its three nearest anions, and their means are over the cations. The mean bond length averages each kind of bond's median. The formation energy is from the elements' crystals and molecules, whose runs had their own cutoff and k-meshes, with no correction. The electrons' responses are plain r²SCAN's. The spectrum is of independent electrons on a finer mesh, with the empty bands raised by HSE06's shift. Tauc's line is fitted where α is 30,000 to 200,000 per cm, and no gap is given where it ends well below the cells' lowest transitions. The index is at 633 nm, from ε∞ in a finite field, with that spectrum's dispersion.", "check_against_measurements": {"summary": "Against measurements on dense films and bulk glasses of oxides and oxynitrides, this method's mean error, and its root-mean-square error in a change, were: density 1% low and 5% (45 cases); Young's modulus 18% low and 21% (29 cases); index 1% high and 3% (34 cases); dielectric constant κ 3% low and 37% (76 cases); Tauc gap 13% low and 23% (31 cases, and 1 with no value). Over amorphous materials of all sorts, they were 1% high and 2% for 50 bond lengths, and 1% high and 13% for 53 coordination numbers. No formation energy or thermal conductivity was compared.", "properties": {"density": {"bar": "met", "least_change_taken_as_resolved": "12%"}, "Young's modulus": {"bar": "missed, with an error in a change of 21% (23% among films), against a bar of 11% and 64% for predicting no change", "least_change_taken_as_resolved": "26%"}, "refractive index": {"bar": "missed, with an error in a change of 4.1% among films, against a bar of 3.5% and 19% for predicting no change", "least_change_taken_as_resolved": "7%"}, "dielectric constant κ": {"bar": "missed, with an error in a change of 37% (45% among films), against a bar of 15% and 90% for predicting no change", "least_change_taken_as_resolved": "45%"}, "Tauc gap": {"bar": "missed, with an error in a change of 23%, against a bar of 9% and 39% for predicting no change", "least_change_taken_as_resolved": "26%"}, "mean bond length": {"bar": "missed, with an error in a change of 2.7% among films, against a bar of 2% and 22% for predicting no change", "least_change_taken_as_resolved": "4%"}, "mean coordination number": {"bar": "missed, with an error in a change of 13% (15% among films), against a bar of 10% and 69% for predicting no change", "least_change_taken_as_resolved": "17%"}}}, "atoms_in_the_cell": {"Mg": 6, "N": 46, "O": 11, "Si": 37}, "density_g_per_cm3": 2.739, "youngs_modulus_gpa": 174.21, "mean_coordination": 4.047, "mean_bond_length_angstrom": 1.797, "formation_energy_ev_per_atom": -1.354, "static_dielectric_constant": 7.426, "refractive_index": 1.891, "tauc_gap_ev": 4.403, "bulk_modulus_gpa": 112.366, "shear_modulus_gpa": 70.155, "electronic_dielectric_constant": 3.478, "hse06_gap_between_levels_at_gamma_ev": 3.649, "failures": [], "structure_from_the_learned_potential": {"cubic_cell_side_angstrom": 10.673, "positions_angstrom": {"Mg": [[5.321, 3.581, 9.669], [4.27, 7.087, 8.589], [0.905, 5.816, 2.417], [4.959, 5.736, 6.135], [0.803, 3.57, 8.797], [6.824, 2.61, 2.172]], "N": [[4.96, 1.85, 6.189], [0.585, 8.241, 10.655], [6.396, 6.095, 4.715], [0.046, 6.479, 6.897], [7.791, 2.222, 7.073], [9.202, 9.736, 8.1], [1.114, 10.479, 8.302], [9.168, 9.45, 2.793], [7.956, 6.795, 2.221], [0.631, 7.087, 4.055], [4.598, 10.102, 1.766], [10.21, 5.812, 0.919], [6.929, 8.147, 8.491], [1.97, 8.197, 8.174], [5.35, 1.717, 3.268], [4.903, 10.082, 4.664], [3.636, 4.146, 5.427], [0.072, 9.238, 5.825], [7.82, 8.721, 0.101], [1.202, 9.401, 2.705], [9.093, 5.643, 4.994], [7.941, 8.316, 5.673], [6.426, 10.437, 7.12], [10.035, 4.289, 2.923], [8.51, 0.02, 5.252], [0.336, 1.276, 3.074], [2.893, 1.484, 4.793], [2.567, 9.662, 0.072], [4.82, 7.862, 10.474], [2.412, 9.007, 5.514], [4.203, 7.965, 3.687], [2.347, 3.083, 7.445], [1.18, 4.704, 5.292], [7.52, 4.479, 2.769], [4.901, 7.951, 6.597], [7.433, 3.969, 9.307], [9.774, 1.891, 9.302], [1.105, 5.672, 9.323], [9.375, 6.962, 9.152], [6.815, 9.051, 2.983], [8.911, 2.631, 4.464], [8.78, 2.157, 1.6], [5.397, 10.197, 9.893], [5.332, 2.058, 0.599], [7.822, 5.892, 7.2], [5.176, 5.254, 8.298]], "O": [[2.89, 1.328, 2.001], [2.617, 7.28, 1.572], [7.658, 0.85, 10.277], [5.193, 6.007, 2.188], [10.211, 0.117, 0.697], [9.718, 4.194, 8.01], [2.723, 5.968, 7.188], [5.711, 1.882, 8.72], [1.98, 3.335, 3.105], [10.194, 1.321, 6.744], [2.84, 5.586, 3.214]], "Si": [[0.003, 6.64, 10.252], [9.132, 9.462, 6.355], [0.092, 6.035, 5.233], [9.43, 5.86, 7.835], [2.338, 4.513, 6.551], [8.734, 4.274, 4.086], [4.658, 1.079, 4.657], [5.157, 9.33, 3.15], [8.948, 5.379, 1.9], [3.386, 2.48, 6.164], [6.231, 1.362, 7.223], [8.017, 8.487, 1.812], [1.493, 9.223, 9.49], [3.806, 6.756, 2.62], [1.049, 8.663, 4.397], [1.406, 6.607, 7.964], [8.509, 8.45, 9.148], [4.24, 9.437, 0.224], [4.526, 1.193, 1.882], [6.806, 5.198, 8.349], [8.021, 9.524, 4.113], [1.743, 8.655, 1.244], [8.83, 1.598, 5.811], [8.554, 3.018, 8.444], [2.473, 4.376, 4.201], [6.232, 8.678, 9.972], [6.306, 8.85, 7.032], [4.064, 8.701, 5.284], [6.048, 1.034, 10.113], [1.432, 9.337, 6.906], [9.81, 2.517, 2.883], [10.517, 10.433, 2.315], [9.112, 1.285, 0.223], [10.227, 0.539, 8.199], [2.016, 1.709, 3.308], [6.622, 5.954, 3.04], [7.753, 6.541, 5.584]]}}, "structure_relaxed_by_dft": {"cubic_cell_side_angstrom": 10.672, "positions_angstrom": {"Mg": [[5.328, 3.579, 9.657], [4.273, 7.078, 8.573], [0.913, 5.837, 2.418], [4.949, 5.737, 6.12], [0.823, 3.581, 8.827], [6.816, 2.615, 2.172]], "N": [[4.947, 1.834, 6.204], [0.584, 8.251, 10.65], [6.401, 6.094, 4.705], [0.056, 6.468, 6.896], [7.784, 2.232, 7.076], [9.202, 9.74, 8.105], [1.112, 10.481, 8.304], [9.15, 9.467, 2.79], [7.958, 6.799, 2.197], [0.651, 7.094, 4.055], [4.601, 10.088, 1.773], [10.218, 5.816, 0.925], [6.937, 8.146, 8.483], [1.968, 8.202, 8.173], [5.353, 1.707, 3.276], [4.903, 10.076, 4.669], [3.637, 4.139, 5.425], [0.063, 9.237, 5.826], [7.814, 8.73, 0.1], [1.19, 9.405, 2.707], [9.099, 5.667, 4.965], [7.925, 8.324, 5.675], [6.456, 10.436, 7.109], [10.027, 4.284, 2.909], [8.496, 0.028, 5.248], [0.33, 1.272, 3.073], [2.894, 1.479, 4.8], [2.572, 9.67, 0.072], [4.817, 7.849, 10.463], [2.408, 9.02, 5.528], [4.183, 7.96, 3.702], [2.351, 3.096, 7.452], [1.188, 4.707, 5.265], [7.518, 4.49, 2.761], [4.899, 7.95, 6.601], [7.449, 3.988, 9.314], [9.763, 1.889, 9.314], [1.113, 5.686, 9.334], [9.372, 6.954, 9.154], [6.807, 9.037, 2.992], [8.918, 2.641, 4.478], [8.768, 2.136, 1.618], [5.398, 10.183, 9.899], [5.325, 2.044, 0.603], [7.836, 5.88, 7.186], [5.18, 5.24, 8.258]], "O": [[2.891, 1.303, 2.017], [2.599, 7.289, 1.583], [7.655, 0.851, 10.28], [5.197, 6.043, 2.177], [10.207, 0.115, 0.696], [9.735, 4.183, 8.011], [2.722, 5.972, 7.179], [5.713, 1.88, 8.724], [1.977, 3.317, 3.092], [10.182, 1.313, 6.743], [2.852, 5.556, 3.173]], "Si": [[0.002, 6.649, 10.256], [9.123, 9.473, 6.358], [0.101, 6.038, 5.227], [9.437, 5.855, 7.834], [2.331, 4.517, 6.538], [8.734, 4.284, 4.081], [4.655, 1.072, 4.667], [5.152, 9.319, 3.158], [8.95, 5.378, 1.896], [3.377, 2.474, 6.176], [6.23, 1.354, 7.226], [8.01, 8.49, 1.81], [1.499, 9.231, 9.491], [3.796, 6.762, 2.62], [1.051, 8.672, 4.403], [1.407, 6.613, 7.968], [8.514, 8.45, 9.156], [4.238, 9.425, 0.228], [4.53, 1.18, 1.89], [6.81, 5.18, 8.321], [8.006, 9.524, 4.119], [1.735, 8.668, 1.242], [8.82, 1.604, 5.813], [8.556, 3.021, 8.448], [2.481, 4.363, 4.184], [6.233, 8.663, 9.962], [6.313, 8.848, 7.021], [4.058, 8.706, 5.295], [6.045, 1.022, 10.113], [1.423, 9.34, 6.911], [9.805, 2.515, 2.893], [10.507, 10.433, 2.318], [9.104, 1.283, 0.231], [10.226, 0.544, 8.207], [2.008, 1.694, 3.32], [6.626, 5.967, 3.026], [7.756, 6.541, 5.577]]}}, "run_times": ["melt and quench on the learned potential PET-MAD-S 1.6 (with VASP's single points, to correct its pressure), 6 runs (100 to 101 atoms): 4,822 to 6,748 s each on 4 vCPUs (AMD EPYC).", "r²SCAN+rVV10 relaxation in VASP, 6 runs (100 to 101 atoms): 188 to 698 s each on 16 vCPUs (AMD EPYC, Intel Xeon).", "r²SCAN response to a field in VASP, 4 runs (100 to 101 atoms): 455 to 772 s each on 16 vCPUs (AMD EPYC, Intel Xeon).", "r²SCAN+rVV10 force constants in VASP, 4 runs (100 to 101 atoms): 372 to 515 s each on 16 vCPUs (AMD EPYC).", "r²SCAN+rVV10 elastic constants in VASP, 6 runs (100 to 101 atoms): 431 to 988 s each on 16 vCPUs (AMD EPYC, Intel Xeon).", "HSE06 levels in VASP, 4 runs (100 to 101 atoms): 69 to 110 s each on 16 vCPUs (AMD EPYC, Intel Xeon).", "r²SCAN optical spectrum in VASP, 4 runs (100 to 101 atoms): 325 to 506 s each on 16 vCPUs (AMD EPYC)."]}